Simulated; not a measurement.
{"formula": "GeS", "space_group": "Pnma", "property": "an insulator's onset of absorption, refractive index and limiting solar efficiency", "method": {"name": "an absorption spectrum, starting from the crystal as relaxed in r²SCAN+rVV10", "program": "dft", "settings": {"gap": "own", "wavelength": 589, "thickness": 500}, "run_in": "r²SCAN+rVV10", "by_quantity": ["optical gap: r²SCAN+rVV10 with independent particles and r²SCAN+rVV10's gap, where absorption reaches 1 per μm", "birefringence: r²SCAN+rVV10 with independent particles and r²SCAN+rVV10's gap, at long wavelengths; in size", "electronic permittivity: r²SCAN+rVV10 with independent particles and r²SCAN+rVV10's gap; a mean over directions", "refractive index: r²SCAN+rVV10 with independent particles and r²SCAN+rVV10's gap, at long wavelengths; a mean over directions"], "in_general": "Direct transitions are summed as independent particles, usually on r²SCAN's bands, and all are moved by one shift, to the chosen method's least direct gap. Excitons, local fields, phonons and spin–orbit coupling are left out. Abbe numbers are typically a quarter too high, and absorption near the edge is often only half the measured. The DFT code gives the shifted dielectric function and the gap's transitions, from few k-points, since it interpolates by k·p theory. Our own scripts work out the absorption, indices, Kane energy and a film's limiting efficiency under NREL's ASTM G173 spectrum."}, "notes": ["Local fields would lower the index and the absorption most for light polarised perpendicular to its layers."], "structure": {"cell": {"a": 10.574, "b": 3.604, "c": 4.424}, "sites": [["Ge", "4c", 0.1244, 0.25, 0.1302], ["S", "4c", 0.3476, 0.25, 0.9902]], "relaxed_in": "r²SCAN+rVV10", "starting_structure": "a measured one from the Crystallography Open Database"}, "values": {"photon_energy_at_which_absorption_reaches_1_per_μm_in_eV": "1.97 (0.68 eV above the gap)", "height_of_the_onset_of_absorption_above_the_band_gap_in_eV": 0.68, "Kane_energy_of_the_transition_across_the_least_direct_gap_in_eV": 0.13, "spread_of_the_onset_of_absorption_between_polarisations_in_eV": 0.29, "absorption_coefficient_at_589_nm_in_per_μm": 10.34, "limiting_solar_efficiency_of_a_film_500_nm_thick_in_%": 18.0, "refractive_index_at_589_nm": 4.42, "refractive_index_at_589_nm_if_that_lies_below_the_direct_gap": null, "long-wave_refractive_index_by_independent_particles": 3.36, "electronic_permittivity_by_independent_particles": 11.27, "birefringence_at_589_nm": 0.74, "birefringence_at_589_nm_if_that_lies_below_the_direct_gap": null, "long-wave_birefringence_by_independent_particles": 0.074, "Abbe_number": null}, "notes_on_the_results": {"notes": ["Optical spectrum by independent particles, in the DFT code with r²SCAN+rVV10, without excitons, local fields, phonons or spin–orbit coupling. The least direct gap is the same as in r²SCAN+rVV10, 1.29 eV. That is also its band gap.", "The transition across r²SCAN+rVV10's least direct gap, at Γ, is weak: its Kane energy 2|p|²/m is 0.13 eV, as a mean over polarisations (0.00 along a, 0.00 along b and 0.40 along c). The first one at that point whose mean Kane energy is 1 eV or more lies 0.95 eV higher.", "Averaged over polarisations, absorption reaches 1 per μm (10⁴ cm⁻¹) at 1.97 eV, which is 0.68 eV above the band gap of 1.29 eV, and 10 per μm at 2.10 eV. At 589 nm (2.10 eV) it is 10 per μm. Direct absorption that is under 1 per μm, but can still matter in a thick piece, begins at the least direct gap of 1.29 eV.", "Some polarisation reaches 1 per μm at 1.79 eV, and at 2.08 eV all of them do, a spread of 0.29 eV. By axis, it is first reached at 1.96 eV along a, 2.08 eV along b and 1.79 eV along c.", "Up to 8 eV, the mean ε₂ has a peak of 18 at 4.6 eV.", "With the ions held, the mean permittivity is 11.27 in the static limit, for a long-wave index of 3.36 and a birefringence of 0.074. At 589 nm the mean refractive index is 4.42 (4.85 along a, 4.29 along b and 4.11 along c), with a birefringence of 0.740. That photon's energy lies above the direct gap, so the index there is the real part of a complex one, and can change fast with the wavelength. The mean index rises by 0.3817 from 656 to 486 nm, for an Abbe number of 9.0, which doesn't count, since the crystal absorbs at or near those wavelengths.", "Sunlight (AM1.5G) offers 36.1 mA/cm² above the band gap of 1.29 eV, of which a film 500 nm thick on a mirror, with no reflection at its front, absorbs 20.0. With only the radiative loss of a perfect absorber with that gap, the film's efficiency would be 18.0%."]}, "run_times": {"this_calculation": ["r²SCAN+rVV10 single point with independent-particle optics, 2 runs (8 atoms, 100 k-points): 10 s (1 k-point for the optics, 12 empty bands) and 1.7 min (33 empty bands) on 4 vCPUs (Intel Xeon)."]}}